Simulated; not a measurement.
{"material": "amorphous Si₆₀N₄₀ at 2.742 g/cm³", "family": "covalent amorphous films", "design": {"base": "Si", "second": "N", "second_percent": 40, "third": null, "third_percent": 0, "fourth": null, "fourth_percent": 0, "packing": 100}, "nominal_atomic_percent": {"N": 40.0, "Si": 60.0}, "method": "One cell of this glass, which learned potentials quenched from the melt and DFT then relaxed. One cell's values scatter about the glass's. Springs hindered gas molecules from forming while it was hot, and where there is Si they also hinder any O from bonding to C or H. The density is an input. So fast a quench leaves far more dangling bonds than a real film has, and the composition may really crystallise or unmix. VASP then calculated the cells in r²SCAN+rVV10 at one k-point, without spin. A cell counts as relaxed if no force is over 0.15 eV/Å. A learned potential proposes how the ions follow a strain or a field, and directions in which it slides are pinned. That can leave one cell's modulus a fifth too high. The moduli are Voigt's averages, an upper bound. Neighbours are counted within 0.4 Å of the sum of their covalent radii but not across four-membered rings, and their means are over the atoms other than hydrogen. The mean bond length averages each kind of bond's median, and leaves out bonds to hydrogen. The formation energy is from the elements' crystals and molecules, whose runs had their own cutoff and k-meshes, with no correction. The electrons' responses are plain r²SCAN's. The spectrum is of independent electrons on a finer mesh, with the empty bands raised by HSE06's shift. The index is at 633 nm, from ε∞ in a finite field, with that spectrum's dispersion. A defect's absorption can pull a cell's index below √ε∞.", "check_against_measurements": {"summary": "Against measurements on deposited films, at their measured densities, this method's mean error, and its root-mean-square error in a change, were: Young's modulus 15% high and 31% (9 cases, and 4 with no value); index 31% high and 76% (10 cases, and 7 with no value); dielectric constant κ 4% low and 23% (13 cases, and 1 with no value). Over amorphous materials of all sorts, they were 1% high and 2% for 50 bond lengths, and 1% high and 13% for 53 coordination numbers. The index did no better than predicting no change. No formation energy or thermal conductivity was compared.", "properties": {"Young's modulus": {"bar": "missed, with an error in a change of 31%, against a bar of 22% and 143% for predicting no change", "least_change_taken_as_resolved": "37%"}, "dielectric constant κ": {"bar": "missed, with an error in a change of 23%, against a bar of 15% and 40% for predicting no change", "least_change_taken_as_resolved": "27%"}, "mean bond length": {"bar": "missed, with an error in a change of 2.7% among films, against a bar of 2% and 22% for predicting no change", "least_change_taken_as_resolved": "4%"}, "mean coordination number": {"bar": "missed, with an error in a change of 13% (15% among films), against a bar of 10% and 69% for predicting no change", "least_change_taken_as_resolved": "17%"}}, "failed": {"refractive index": "an error in a change of 76%, against a bar of 3.5% and 18% for predicting no change"}}, "atoms_in_the_cell": {"N": 40, "Si": 60}, "density_g_per_cm3": 2.742, "youngs_modulus_gpa": 196.692, "mean_coordination": 3.62, "mean_bond_length_angstrom": 1.977, "formation_energy_ev_per_atom": -0.606, "pressure_gpa": -2.808, "bulk_modulus_gpa": 125.418, "shear_modulus_gpa": 79.4, "hse06_gap_between_levels_at_gamma_ev": 0.397, "failures": ["It gave no response to a field. Its ε∞ was very uneven or far too large, as a level in the gap can make it, and is left out."], "structure_from_the_learned_potential": {"cubic_cell_side_angstrom": 11.079, "positions_angstrom": {"N": [[2.219, 10.151, 1.165], [2.302, 10.023, 4.114], [5.002, 1.763, 8.26], [4.436, 6.114, 1.274], [0.375, 8.459, 10.79], [8.922, 1.115, 10.982], [4.548, 10.179, 9.049], [6.831, 3.332, 9.883], [0.503, 0.882, 0.087], [10.962, 2.235, 4.968], [10.177, 2.547, 2.176], [0.243, 8.396, 7.743], [0.142, 8.168, 4.768], [7.366, 7.204, 1.87], [0.197, 10.672, 6.091], [7.658, 2.615, 7.15], [6.084, 0.869, 10.751], [1.769, 10.247, 9.339], [5.701, 2.987, 3.548], [10.008, 10.322, 9.226], [2.872, 0.168, 6.98], [4.818, 8.824, 2.245], [1.545, 7.656, 2.311], [6.257, 0.263, 3.471], [3.739, 1.158, 2.496], [3.361, 1.107, 10.661], [5.864, 8.208, 10.771], [7.307, 9.963, 1.303], [7.153, 0.033, 6.114], [8.26, 2.035, 4.287], [8.655, 8.266, 10.626], [2.679, 3.096, 4.178], [1.096, 0.956, 2.903], [7.215, 9.25, 8.404], [4.792, 3.214, 0.748], [1.935, 2.905, 1.216], [8.931, 8.73, 6.304], [3.054, 7.898, 10.937], [4.587, 1.424, 5.386], [7.425, 2.413, 1.546]], "Si": [[5.961, 5.28, 7.303], [6.287, 2.983, 8.214], [7.545, 7.842, 3.519], [6.267, 2.484, 0.219], [0.594, 1.849, 1.567], [9.886, 7.168, 4.1], [3.478, 2.124, 1.023], [4.179, 2.219, 3.877], [4.702, 4.861, 0.067], [10.012, 6.124, 1.992], [8.989, 3.784, 7.324], [9.755, 2.838, 3.878], [10.901, 2.508, 8.326], [8.44, 9.635, 9.569], [1.223, 5.846, 2.203], [0.332, 9.307, 9.234], [5.201, 8.93, 5.681], [1.472, 4.332, 0.324], [6.291, 4.626, 3.418], [10.089, 7.416, 11.077], [2.105, 3.412, 7.659], [6.951, 1.856, 3.158], [1.998, 0.062, 10.799], [2.447, 10.997, 2.656], [1.78, 8.331, 3.993], [2.435, 4.846, 4.051], [4.549, 7.811, 0.77], [9.037, 2.535, 0.866], [3.165, 8.149, 6.638], [10.469, 1.145, 6.285], [4.761, 0.685, 9.679], [1.439, 1.852, 4.36], [6.324, 9.795, 2.696], [10.296, 0.793, 9.993], [7.564, 0.005, 11.052], [7.334, 8.361, 0.605], [3.053, 9.972, 8.148], [10.462, 3.856, 10.411], [8.156, 1.415, 5.987], [8.641, 6.923, 6.288], [10.675, 9.041, 6.233], [1.873, 11.033, 5.558], [7.372, 9.463, 6.679], [7.721, 5.474, 1.628], [4.279, 7.994, 3.752], [5.654, 8.81, 9.114], [3.798, 1.641, 6.958], [6.733, 6.162, 5.148], [2.917, 4.634, 9.631], [0.933, 6.787, 7.96], [1.255, 5.162, 6.183], [5.688, 0.068, 5.136], [2.809, 6.923, 9.469], [6.923, 5.075, 10.356], [8.167, 5.754, 8.343], [10.05, 4.868, 5.316], [1.746, 8.525, 0.806], [4.388, 5.821, 3.015], [4.635, 7.033, 8.043], [10.282, 5.872, 9.359]]}}, "structure_relaxed_by_dft": {"cubic_cell_side_angstrom": 11.079, "positions_angstrom": {"N": [[2.202, 10.146, 1.174], [2.286, 10.048, 4.123], [5.011, 1.773, 8.263], [4.45, 6.097, 1.272], [0.361, 8.462, 10.801], [8.928, 1.081, 10.989], [4.565, 10.179, 9.045], [6.849, 3.329, 9.891], [0.517, 0.883, 0.071], [10.957, 2.211, 4.961], [10.182, 2.533, 2.169], [0.21, 8.378, 7.759], [0.173, 8.157, 4.788], [7.375, 7.198, 1.887], [0.194, 10.678, 6.094], [7.679, 2.636, 7.156], [6.098, 0.865, 10.753], [1.776, 10.228, 9.34], [5.71, 2.984, 3.531], [10.006, 10.324, 9.219], [2.866, 0.193, 6.995], [4.808, 8.811, 2.216], [1.51, 7.644, 2.316], [6.263, 0.271, 3.459], [3.75, 1.151, 2.498], [3.378, 1.085, 10.669], [5.863, 8.179, 10.757], [7.287, 9.95, 1.298], [7.132, 0.06, 6.115], [8.267, 2.055, 4.292], [8.655, 8.259, 10.634], [2.679, 3.104, 4.175], [1.11, 0.962, 2.896], [7.217, 9.216, 8.378], [4.804, 3.209, 0.734], [1.959, 2.891, 1.225], [8.927, 8.76, 6.278], [3.028, 7.877, 10.953], [4.589, 1.451, 5.389], [7.441, 2.402, 1.542]], "Si": [[5.946, 5.328, 7.332], [6.297, 3.002, 8.223], [7.514, 7.831, 3.551], [6.282, 2.477, 0.218], [0.606, 1.844, 1.56], [9.909, 7.194, 4.094], [3.498, 2.111, 1.022], [4.185, 2.228, 3.87], [4.682, 4.851, 0.056], [10.007, 6.101, 2.009], [9.012, 3.828, 7.295], [9.766, 2.869, 3.869], [10.889, 2.514, 8.3], [8.44, 9.61, 9.551], [1.219, 5.85, 2.197], [0.333, 9.3, 9.237], [5.18, 8.974, 5.59], [1.476, 4.319, 0.354], [6.314, 4.62, 3.443], [10.09, 7.407, 0.014], [2.09, 3.429, 7.657], [6.964, 1.853, 3.151], [2.012, 0.044, 10.798], [2.451, 10.995, 2.659], [1.845, 8.321, 4.03], [2.467, 4.858, 4.048], [4.543, 7.796, 0.754], [9.043, 2.513, 0.861], [3.189, 8.229, 6.592], [10.461, 1.144, 6.277], [4.776, 0.686, 9.678], [1.444, 1.85, 4.355], [6.285, 9.794, 2.686], [10.303, 0.794, 9.994], [7.558, 11.061, 11.056], [7.323, 8.342, 0.609], [3.064, 9.978, 8.146], [10.441, 3.864, 10.447], [8.151, 1.431, 5.985], [8.647, 6.947, 6.319], [10.678, 9.042, 6.237], [1.88, 11.016, 5.564], [7.355, 9.48, 6.656], [7.695, 5.466, 1.636], [4.224, 7.986, 3.71], [5.647, 8.79, 9.108], [3.793, 1.668, 6.959], [6.795, 6.102, 5.174], [2.864, 4.611, 9.639], [0.925, 6.778, 7.983], [1.243, 5.189, 6.183], [5.673, 0.09, 5.122], [2.785, 6.901, 9.486], [6.924, 5.069, 10.361], [8.192, 5.775, 8.376], [10.044, 4.886, 5.273], [1.727, 8.518, 0.822], [4.424, 5.814, 3.026], [4.558, 7.068, 8.041], [10.278, 5.862, 9.389]]}}, "run_times": ["melt and quenches on learned NEPs in LAMMPS, and an anneal on PET-MAD-S 1.6, 6 runs (100 atoms): 3,651 to 5,618 s each on 4 vCPUs (AMD EPYC).", "r²SCAN+rVV10 relaxation in VASP, 6 runs (100 atoms): 301 to 710 s each on 16 vCPUs (AMD EPYC, Intel Xeon).", "r²SCAN response to a field in VASP, 4 runs (100 atoms): 915 to 2,696 s each on 16 vCPUs (AMD EPYC, Intel Xeon).", "r²SCAN+rVV10 force constants in VASP, 4 runs (100 atoms): 397 to 800 s each on 16 vCPUs (AMD EPYC, Intel Xeon).", "r²SCAN+rVV10 elastic constants in VASP, 6 runs (100 atoms): 560 to 1,632 s each on 16 vCPUs (AMD EPYC, Intel Xeon).", "HSE06 levels in VASP, 4 runs (100 atoms): 105 to 241 s each on 16 vCPUs (AMD EPYC, Intel Xeon).", "r²SCAN optical spectrum in VASP, 4 runs (100 atoms): 375 to 1,120 s each on 16 vCPUs (AMD EPYC, Intel Xeon).", "r²SCAN response to a field in VASP (again, by damped steps, as the Born charges had missed their sum rule) (100 atoms): 8,313 s on 16 vCPUs (AMD EPYC)."]}